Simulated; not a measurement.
{"formula": "Ba2Ga3Ge5", "space_group": "P-4m2", "property": "optical response and colour of a metal", "method": {"name": "r²SCAN", "program": "dft", "known_error": "In our tests on 21 metals, its reflectance near 633 nm missed the measured one by 4 percentage points in the median, but by 19 to 28 in copper, TiN and AuAl₂, and in an earlier test by 38 in VN."}, "notes": ["The spectrum is that of independent particles, without local fields or spin–orbit coupling. The free electrons' damping isn't calculated, but taken as 0.1 eV. The transitions between bands are smeared by 0.1 eV, and their lifetimes, which would smooth peaks and dips, are left out.", "A reflectance is a flat surface's at normal incidence, and the colour is that of its mirror reflection in daylight. They and ε are means over polarisations. The film is free-standing and has that mean ε, and the sunlight is AM1.5G. The sphere is far smaller than the wavelength, and a value for a range is a mean over photon energy. The dip is the lowest clear local minimum from 390 to 750 nm, and its place is only rough.", "The lowest plasmon is taken as the first energy at which ε₁ rises through zero with an ε₂ under 2, or under 5 if that zero is sharp. The strongest peak of energy loss can lie far higher. Over 8 eV ε₁ often grazes zero, so the plasmon can be many eV wide, and another zero could have counted. Its energy hasn't been tested against measurement."], "values": {"unscreened_plasma_energy_of_free_electrons_eV": 5.51, "least_unscreened_plasma_energy_over_polarisations_eV": 1.09, "polarisation_of_plasmon_and_onset": "across c", "lowest_plasmon_eV": 12.11, "interband_onset_eV": null, "reflectance_percent": {"450 nm": 61, "550 nm": 58, "633 nm": 58, "650 nm": 58}, "permittivity_at_633_nm": {"ε1": 1.9, "ε2": 23}, "dip_in_reflectance": {"wavelength_nm": 660, "reflectance_percent": 58}, "interband_ε2": {"0.5 eV": 42, "0.75 eV": 33, "1 eV": 27, "1.25 eV": 24, "1.5 eV": 20, "2 eV": 23, "3 eV": 18, "5 eV": 6.4}, "colour_CIELAB": {"L*": 81, "a*": 1, "b*": -2, "C*": 2}, "sunlight_absorbed_by_an_opaque_piece_percent": 37, "daylight_through_a_10_nm_film_percent": 19, "width_of_hyperbolic_range_eV": 0.63, "absorption_of_a_small_sphere_in_water_um2_per_um3": {"400 to 700 nm": 11, "700 to 1350 nm": 3.8}, "mean_interband_ε2_from_800_to_2500_nm": 28}, "structure": {"cell": {"a": 4.848, "c": 9.867}, "sites": [["Ba", "2g", 0, 0.5, 0.2479], ["Ga", "1a", 0, 0, 0], ["Ga", "2g", 0, 0.5, 0.8778], ["Ge", "1b", 0.5, 0.5, 0], ["Ge", "1c", 0.5, 0.5, 0.5], ["Ge", "1d", 0, 0, 0.5], ["Ge", "2g", 0, 0.5, 0.6122]], "relaxed_in": "r²SCAN", "starting_structure": "a calculated one from the Alexandria database"}, "ground_state": {"method": "r²SCAN", "program": "dft", "energy_above_hull_meV_per_atom": 114, "magnetic_order": "none"}, "notes_on_the_results": {"notes": ["The free electrons' plasma energy is 5.51 eV (6.7 across c and 1.1 along c). The plasmon is given for light polarised across c, where the crystal conducts best. With the transitions between bands, the lowest plasmon lies at 12.11 eV, where that polarisation's ε₁ rises through zero and ε₂, with the free electrons' part, is 0.47.", "For light polarised across c, the ε₂ of the transitions between bands is already over 1 at 0.3 eV, the lowest energy that is looked at, so no onset is given. A clear window, in which it stays under 1 just above the plasmon, is looked for only where the plasmon lies under 5 eV.", "At 633 nm, by axis, ε is −5.5 + 22i across c and 17 + 25i along c. Depending on the polarisation, it reflects 60% across c and 52% along c, a contrast of 8 points.", "The absorption of a small sphere of it in water has no strong, clear peak between 0.5 and 5 eV, but rises to 75 μm² per μm³ by 5 eV. The sphere's plasmon needs ε₁ near −3.5 and a small ε₂.", "From 0.37 eV to 1.00 eV the crystal is hyperbolic: ε₁ is negative for one polarisation and positive for another, and in both larger in size than ε₂. The loss matters least at 0.45 eV, where ε is −189 + 110i across c and 21 + 12i along c. Its lower end is set by the positive ε₁, and just beyond it ε is 18 + 18i along c. Its upper end is set by the negative ε₁, and just beyond it ε is −36 + 36i across c."]}, "run_times": {"this_property": ["r²SCAN single point with independent-particle optics (10 atoms, 294 k-points, 147-point k-mesh for the optics, 142 bands, k·p interpolation between the k-points): 81 s on 4 vCPUs (AMD EPYC)."]}}